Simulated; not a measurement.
{"formula": "SrPd4Si2", "space_group": "P4_2/mnm", "property": "Bader charges", "method": {"name": "r²SCAN, with Bader's analysis of the density", "program": "our DFT code", "known_error": "In our tests on over 100 crystals, our DFT code's and VASP's mean charges of an element differed by 0.01 e in the median, and by about 0.3 e at most, in perchlorates, where our DFT code's match a calculation with all the electrons."}, "notes": ["A Bader charge is not an oxidation state: in a salt it's usually smaller, and in an alloy it also counts how the atoms share the space.", "Our own script averages the atoms' charges, and gives any maximum of the density on a bond between two like atoms of a non-metal or metalloid to those atoms.", "Electrons between the atoms, as in an electride, count as an atom's unless the density has a maximum there."], "structure": {"cell": {"a": 7.942, "c": 3.766}, "sites": [["Sr", "2a", 0, 0, 0], ["Pd", "8i", 0.1727, 0.5789, 0], ["Si", "4f", 0.2718, 0.2718, 0]], "relaxed_in": "r²SCAN", "starting_structure": "a calculated one from the Alexandria database"}, "values": {"mean_charges_e": {"Sr": 1.37, "Pd": -0.53, "Si": 0.37}, "mean_basin_volumes_Å3": {"Sr": 16.6, "Pd": 18.4, "Si": 14.3}}, "ground_state": {"method": "r²SCAN", "program": "our DFT code", "energy_above_hull_meV_per_atom": 45, "magnetic_order": "none"}, "run_times": {"this_property": ["Our DFT code, r²SCAN single point with Bader charges (14 atoms, 400 k-points): 48 s on 4 vCPUs (AMD EPYC)."]}}